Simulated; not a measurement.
{"formula": "Bi3SiS6", "space_group": "Cmc2_1", "property": "relaxed structure and formation energy", "method": {"name": "r²SCAN+rVV10", "program": "dft", "known_error": "On compounds with a large volume per atom in our tests, it missed measured formation enthalpies by 0.06 eV per atom and volumes by 1.7% on average. Its competing phases and elements may have used any of our builds. Put on one zero, their energies agreed within 0.13 meV per atom in nine of ten, but about one magnetic run in fifty ended in another state."}, "notes": ["The values with spin–orbit coupling rest on a further run, with no atom moved. All the others leave it out. In our tests on four compounds of Pb, formation energies lay 0.12 eV per atom below measured enthalpies on average without the coupling, and 0.03 below with it.", "The hull is built from a list of measured and predicted phases of these elements, in the same method. Most of those were relaxed by a learned potential and then loosely by DFT, which in a few left the potential's cell as it was.", "Without spin–orbit coupling, which lowers free atoms of Tl, Pb, Bi and Po, the cohesive energy is too high.", "The states at the Fermi level are averaged over about 0.1 eV.", "A label such as Bi1 counts that element's sites, in the structure's order.", "Our list of phases has no other structure of this formula, so none was compared."], "caution": "Some of these results are doubtful; see the notes after them.", "values": {"formation_energy_eV_per_atom": -0.429, "energy_above_hull_meV_per_atom": 99, "cohesive_energy_eV_per_atom": 3.52, "band_gap_eV": 0.0, "states_at_fermi_level_per_eV_per_atom": 0.47, "unenhanced_sommerfeld_coefficient_mJ_per_K2_per_mol_of_atoms": 1.1, "density_g_per_cm3": 5.7, "volume_Å3_per_atom": 24.71, "magnetic_order": "none", "formation_energy_with_spin_orbit_eV_per_atom": -0.386, "band_gap_with_spin_orbit_eV": 0.0, "states_at_fermi_level_with_spin_orbit_per_eV_per_atom": 0.3, "dimensions_of_bonding": 3, "is_polar": true, "nearest_neighbours_Å": {"Si–S": 2.1, "Bi–S": 2.69}, "neighbours": {"Bi1 and Bi2": "7 S at 2.69 to 3.26 Å", "Si": "4 S (1 at 2.10 and 3 at 2.15 Å) [SiS₄ tetrahedron, angles 103 to 117°]", "S1 and S3": "1 Si at 2.10 to 2.15 Å and 3 Bi at 2.86 to 3.26 Å", "S2": "1 Si at 2.15 Å and 4 Bi (2 at 3.07 and 2 at 3.12 Å)", "S4": "4 Bi at 2.69 to 2.81 Å"}, "shortest_distances_of_other_pairs_Å": {"Bi–Si": 3.81}, "lowest_mixture_of_other_formulas": [{"formula": "Bi2S3", "space_group": "Pnma", "share_of_atoms": 0.667, "formation_energy_eV_per_atom": -0.454, "structure_is_from": "the Materials Project"}, {"formula": "SiS2", "space_group": "P2_1/c", "share_of_atoms": 0.3, "formation_energy_eV_per_atom": -0.753, "structure_is_from": "the Materials Project"}, {"formula": "Bi", "share_of_atoms": 0.033}], "energy_above_that_mixture_meV_per_atom": 99}, "structure": {"cell": {"a": 10.845, "b": 13.661, "c": 6.671}, "sites": [["Bi", "4a", 0, 0.0974, 0], ["Bi", "8b", 0.1875, 0.3986, 0.0616], ["Si", "4a", 0, 0.3041, 0.6178], ["S", "4a", 0, 0.2829, 0.3063], ["S", "4a", 0, 0.4528, 0.7253], ["S", "8b", 0.1602, 0.2424, 0.7597], ["S", "8b", 0.1607, 0.0199, 0.2893]], "relaxed_in": "r²SCAN+rVV10", "before_relaxation": {"source": "a calculated one from the Alexandria database", "space_group": "Cmc2_1", "cell": {"a": 11.042, "b": 13.961, "c": 6.661}, "sites": [["Bi", "4a", 0, 0.101, 0], ["Bi", "8b", 0.1892, 0.3998, 0.0646], ["Si", "4a", 0, 0.3027, 0.6272], ["S", "4a", 0, 0.2875, 0.3109], ["S", "4a", 0, 0.4476, 0.7437], ["S", "8b", 0.1573, 0.2389, 0.7699], ["S", "8b", 0.1597, 0.0203, 0.291]]}}, "notes_on_the_results": {"notes": ["A learned potential took the relaxation's first steps, and DFT finished it. Its relaxation looked for no distortion of lower symmetry, except any that an order of spins or orbitals brings. A separate calculation of its harmonic phonons, in the same method, gave an imaginary mode. That may mean that the crystal would distort at 0 K, but in a metal or a magnet it can also be only an error of that calculation. These values are for the structure as given.", "Through its 7 S, Bi1 shares edges with 8 Bi and 1 Si, and corners with 2 Bi and 1 Si. Through its 7 S, Bi2 shares a face with 1 Bi, edges with 5 Bi and 1 Si, and corners with 5 Bi and 3 Si. Through its 4 S, Si shares edges with 3 Bi, and corners with 7 Bi.", "The formation energy is relative to rhombohedral Bi, diamond Si and orthorhombic S₈.", "The SiS₂ in the mixture lies 7 meV per atom below a measured form, which is in space group Ibam (COD 1010272).", "No lower state came from starting with parallel or opposed spins."]}, "run_times": {"relaxation_and_ground_state": ["The learned potential PET-MAD, first guess at the structure, which DFT may not use (20 atoms): 19 s on 4 vCPUs (Intel Xeon).", "r²SCAN+rVV10 single point, 4 runs (20 atoms): from 17 s (64 k-points, light settings) to 65 s (192 k-points) on 4 vCPUs (Intel Xeon), summing to 3.0 min.", "r²SCAN+rVV10 single point, 6 runs (spin-polarised, light settings): from 11 s (20 atoms, 64 k-points) to 27 s (40 atoms, 32 k-points) on 16 vCPUs, summing to 1.7 min.", "r²SCAN+rVV10 relaxation (20 atoms, 90 k-points, 13 steps): 3.7 min on 4 vCPUs (Intel Xeon Platinum 8259CL).", "r²SCAN+rVV10 single point with band energies (20 atoms, 90 k-points, bands at 88 k-points): 85 s on 16 vCPUs (Intel Xeon).", "r²SCAN+rVV10 single point with density of states (20 atoms, 54 k-points, 432-point k-mesh for the density of states): 30 s on 16 vCPUs (Intel Xeon).", "r²SCAN+rVV10+SOC single point with density of states (20 atoms, 54 k-points, 432-point k-mesh for the density of states): 2.0 min on 16 vCPUs (Intel Xeon).", "Together these used 2.0 vCPU-hours."]}}